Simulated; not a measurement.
{"step": "cyclo[CH(O)CHCHCHCH]* → (Cp)* + O*", "abbreviations": {"Cp": "cyclopentadienyl, C5H5"}, "face": "Ru(10-11)", "about": "Part of a network of reactions for the thermal atomic layer deposition of Ru on itself. The slab was cut from the crystal at rev-vdW-DF2's lattice (a = 2.711, c = 4.276 Å), and is 6.5 Å thick, with its lowest 50% of atoms held. In rev-vdW-DF2 its surface energy is 10% above that of the lowest face that was tried, (0001). In rev-vdW-DF2's tests of this slab with Cl, CO and an adatom, a finer k-mesh than the energies' moved an energy of adsorption by up to 0.02 eV (1.0%), a wider cell (where the site was the same) by 0.008 eV (0.4%), and more held layers by 0.09 eV (4.8%), where the percentages are of those energies' mean size.", "method": "Plane-wave PAW DFT in our DFT code. rev-vdW-DF2 made the structures and vibrations, from starts that learned potentials proposed, and r²SCAN+rVV10, optB88-vdW and RPBE are single points on those structures. optB88-vdW is close kin to rev-vdW-DF2, so their agreement shows little, and RPBE has no dispersion, so it binds large fragments too weakly. A star marks what is adsorbed. Each fragment is alone in its cell on a clean face, where a film that grows is crowded and rough. Energies are electronic, with no zero-point energy unless they say so. The slab is Ru56, with its lowest 28 atoms held, in a cell of 0.93 nm² by 22.5 Å, with a dipole correction. Its k-mesh is 2×2 shifted for structures and 3×3 for energies, which are extrapolated from a Gaussian smearing of 0.2 eV. Each energy had a search for lower electronic states. rev-vdW-DF2's also tested for a magnet, and the other methods have spin only where it found one. Wavenumbers are with the slab held still, so by the reduced mass the stretch of a bond to one of its atoms is too low, by up to about half where that atom is much the lighter. Reactants and products are each at their lowest found, and apart, from runs that aren't among those timed here. Atoms count as bonded within 1.22 times the sum of their covalent radii plus 0.1 Å, and hollows of different stacking aren't told apart.", "search": "The learned potential PET-MAD began 18 scans and 40 guesses with the bonds half made, and refined the lowest, which it also tried at 24 other places. Another learned potential climbed from 32 copies of the lowest tops. DFT tried 4 of the lowest paths, and a lower one may exist. Moves between sites and conformers are taken to be faster than the step. One calculator jumped between all these structures, which is the likely cause of any warning on its trajectory's energy.", "known_errors": ["Against 15 barriers of small molecules on Ru, Rh, Ir and NiAl, derived from measurements (three are those of functionals that match molecular beams, one of them RPBE), the mean absolute error was 0.41 eV (46% of the mean size) in rev-vdW-DF2, 0.50 (55%) in r²SCAN+rVV10, 0.35 (39%) in optB88-vdW and 0.16 (18%) in RPBE. On average rev-vdW-DF2 put the 7 from the gas 0.56 eV (77%) too low, the 5 splittings on the surface 0.29 eV (31%) too low and the 3 recombinations 0.28 eV (22%) too high. In rev-vdW-DF2, 29 differences between them of over 0.2 eV (0.87 on average) were 58% off, and 86% had the right sign. So rev-vdW-DF2 missed our pass mark (0.2 eV and 25%, with differences under 50% off and 85% right in sign). RPBE met it. Trends between faces are barely tested. No measured case had a halogen, a precursor or a large ligand, or was on Mo or a silicide.", "A random 162 steps were searched again on PET-MAD alone, about three times as hard and from another seed. In rev-vdW-DF2 its top was over 0.1 eV lower (about 14% of a typical barrier) in 24, and that much higher in 11. Only 10 of the lower ones were converged saddles that lead to the products, and those were at most 0.5 eV lower.", "As a test of the program alone, VASP made r²SCAN+rVV10 single points on the same structures for 1099 steps of smaller fragments without spin. Its barriers differed from our DFT code's by a mean 0.004 eV (0.6% of their mean size), and by at most 0.03."], "outcome": "The top is a saddle that was converged on DFT's forces, with a negative curvature along its mode. DFT relaxations from its two sides gave the structures before and after it. Those could stop at 0.05 eV/Å, so either may be a shelf and no true minimum.", "top_above_the_reactants_eV": {"rev-vdW-DF2": 0.55, "r²SCAN+rVV10": 0.62, "optB88-vdW": 0.57, "RPBE": 0.58, "range": "0.07 eV, 12% of their mean size (0.07 eV without RPBE)"}, "reaction_energy_eV": {"rev-vdW-DF2": -1.26, "r²SCAN+rVV10": -1.35, "optB88-vdW": -1.15, "RPBE": -1.2, "range": "0.20 eV, 16% of their mean size (0.20 eV without RPBE)", "signs": "agree"}, "rates": {"about": "By transition-state theory, at kT/h over the highest in free energy of the top and the two sides, with no tunnelling, diffusion or count of equivalent paths. Where two fragments meet, a constant is per site, and is to be multiplied by both coverages. The adsorbate's atoms vibrate harmonically on a rigid slab, with imaginary modes and those under 50 cm⁻¹ raised to that, which understates the entropy of what is loosely bound.", "°C": [200, 300, 400], "forward": {"rev-vdW-DF2_zero_point_change_to_the_top_eV": -0.09, "rev-vdW-DF2_prefactor_over_the_top_at_300_°C_per_s": "7.9e+12", "log10_rate_constant_per_s": {"rev-vdW-DF2": [7.9, 8.9, 9.5], "r²SCAN+rVV10": [7.2, 8.2, 9.0], "optB88-vdW": [7.7, 8.7, 9.4], "RPBE": [7.6, 8.6, 9.3], "range": [0.7, 0.7, 0.5], "range_without_RPBE": [0.7, 0.7, 0.5]}}, "backward": {"rev-vdW-DF2_zero_point_change_to_the_top_eV": 0.01, "rev-vdW-DF2_prefactor_over_the_top_at_300_°C_per_s": "5.3e+12", "log10_rate_constant_per_s": {"rev-vdW-DF2": [-6.7, -3.3, -0.9], "r²SCAN+rVV10": [-8.4, -4.7, -2.1], "optB88-vdW": [-5.8, -2.5, -0.2], "RPBE": [-6.4, -3.1, -0.7], "range": [2.6, 2.2, 1.9], "range_without_RPBE": [2.6, 2.2, 1.9]}}}, "in_rev-vdW-DF2": {"apart": {"cyclo[CH(O)CHCHCHCH]*": "O to 2 Ru; C to 1 Ru (×4)", "(Cp)*": "C to 1 Ru (×3); C to 2 Ru (×2)", "O*": "O to 3 Ru"}, "along_the_path": {"before": {"eV_against_the_top_on_the_structures_mesh": -0.46, "parting_O1–C2_Å": 1.45, "bonded": "O to 2 Ru; C to 1 Ru (×4)"}, "top": {"eV_against_the_top_on_the_structures_mesh": 0.0, "parting_O1–C2_Å": 1.96, "bonded": "O to 2 Ru; C to 1 Ru (×2); C to 2 Ru (×2)"}, "after": {"eV_against_the_top_on_the_structures_mesh": -1.46, "parting_O1–C2_Å": 4.18, "bonded": "O to 3 Ru; C to 2 Ru (×3); C to 1 Ru (×2)"}}, "at_the_top": {"bonds_to_the_slab_Å": {"O1–Ru(s)": [1.97, 1.98], "C4–Ru(s)": [2.17], "C6–Ru(s)": [2.2, 2.37], "C8–Ru(s)": [2.27, 2.38], "C10–Ru(s)": [2.17]}, "own_bonds_Å": {"C2–C4": 1.45, "C4–C6": 1.47, "C6–C8": 1.49, "C2–C10": 1.47, "C8–C10": 1.47}, "bader_charge_e": -1.07, "bader_charges_e": {"O1": -0.81, "C2": 0.12, "C4": -0.12, "C6": -0.2, "C8": -0.2, "C10": -0.12}, "work_function_eV": {"clean": 5.2, "with_it": 4.34}, "d_band_centre_of_the_bonded_atoms_when_clean_eV": -1.38, "largest_move_of_a_slab_atom_Å": 0.1, "wavenumbers_cm-1": "372i 145 163 202 299 327 356 389 412 503 568 709 723 764 772 844 869 910 918 952 1003 1008 1029 1170 1212 1237 1307 1311 2781 2831 3055 3077 3100", "structure_Å": "O1 0.00 0.00 1.37; C2 0.07 -1.65 2.43; H3 0.17 -0.98 3.28; C4 -1.15 -2.41 2.20; H5 -2.06 -2.21 2.77; C6 -0.78 -3.75 1.72; H7 -1.32 -4.63 2.15; C8 0.70 -3.78 1.59; H9 1.26 -4.67 1.95; C10 1.21 -2.45 1.97; H11 2.19 -2.32 2.44; Ru(s) 1.21 0.21 -0.19; Ru(s) -1.48 0.23 0.09; Ru(s) -1.50 -2.49 0.06; Ru(s) -1.48 -5.24 0.02; Ru(s) 1.23 -2.50 -0.20; Ru(s) 1.22 -5.21 -0.24"}}, "run_times": ["a search for a fragment's poses with the learned potential PET-MAD (67 atoms): 864 s on 16 vCPUs (Intel Xeon).", "a search for a step's saddles with the learned potential PET-MAD (67 atoms): 546 s on 16 vCPUs (AMD EPYC).", "rev-vdW-DF2 search for a saddle and its ends in our DFT code, with the learned potential PET-MAD choosing the steps, 2 runs (67 atoms): 705 to 830 s each on 16 vCPUs (Intel Xeon).", "rev-vdW-DF2 relaxation of a slab in our DFT code (56 atoms): 27 s on 16 vCPUs (AMD EPYC).", "rev-vdW-DF2 single point on a slab in our DFT code, with a search for lower electronic states, 3 runs (56 to 67 atoms): 19 to 808 s each on 16 vCPUs (AMD EPYC, Intel Xeon).", "r²SCAN+rVV10 single point on a slab in our DFT code, with a search for lower electronic states, 2 runs (56 to 67 atoms): 134 to 177 s each on 16 vCPUs (AMD EPYC, Intel Xeon).", "optB88-vdW single point on a slab in our DFT code, with a search for lower electronic states, 2 runs (56 to 67 atoms): 34 to 45 s each on 16 vCPUs (AMD EPYC).", "RPBE single point on a slab in our DFT code, with a search for lower electronic states, 2 runs (56 to 67 atoms): 44 to 65 s each on 16 vCPUs (AMD EPYC, Intel Xeon).", "searches for saddles and their ends with a learned potential, and not DFT (67 atoms): 5 s on one shared H100.", "rev-vdW-DF2 force constants of an adsorbate by finite differences in our DFT code, 2 runs (67 atoms): 315 to 1,468 s each on 16 vCPUs (AMD EPYC, Intel Xeon)."]}